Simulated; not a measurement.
{"formula": "Li2(N2H4)(BH4)2", "space_group": "P2_12_12_1", "property": "refractive index and optical absorption", "method": {"name": "r²SCAN+rVV10 by independent particles, moved to HSE06's gap, without excitons, local fields, phonons or spin–orbit coupling", "program": "dft", "known_error": "In our tests on 54 crystals with direct gaps over 1.2 eV, it missed the refractive index measured below the gap by 3% on average, while Abbe numbers were about a quarter too high, and absorption near the edge was often only half the measured."}, "notes": ["Local fields would lower the index and the absorption most for light polarised perpendicular to its layers. In our tests on four layered semiconductors, that index less the one within the layers was 0.2 to 0.6 too high, so a large birefringence may be half the real one, and a small one many times too small or of the wrong sign.", "The onsets share the error of HSE06's gap. In our tests on 19 crystals other than halides to which it gave over 6 eV, HSE06 missed the measured gap, mostly an edge of absorption, by 0.65 eV on average, and was usually too narrow.", "Coordinates of k are in the reciprocal axes of the conventional cell.", "The remaining notes are on the crystal's structure and ground state.", "The gap in r²SCAN+rVV10 is typically 20 to 30% too narrow, by our tests."], "caution": "The crystal's structure or ground state is in some doubt; see the notes after the results.", "structure": {"cell": {"a": 6.72, "b": 7.398, "c": 11.429}, "sites": [["Li", "4a", 0.2505, 0.0928, 0.2324], ["Li", "4a", 0.2384, 0.5822, 0.2572], ["B", "4a", -0.005, 0.9394, 0.8905], ["B", "4a", 0.0038, 0.8449, 0.2798], ["N", "4a", 0.0854, 0.963, 0.584], ["N", "4a", 0.1154, 0.392, 0.9125], ["H", "4a", -0.0073, 0.0445, 0.8072], ["H", "4a", 0.0068, 0.9869, 0.3345], ["H", "4a", 0.0241, 0.0216, 0.9808], ["H", "4a", -0.0006, 0.7211, 0.3502], ["H", "4a", 0.0718, 0.0998, 0.592], ["H", "4a", 0.1009, 0.2561, 0.9244], ["H", "4a", 0.1657, 0.3624, 0.6013], ["H", "4a", 0.1405, 0.3388, 0.285], ["H", "4a", 0.1442, 0.9441, 0.5027], ["H", "4a", 0.1502, 0.8339, 0.2172], ["H", "4a", 0.1253, 0.8253, 0.878], ["H", "4a", 0.195, 0.4396, 0.9821]], "relaxed_in": "r²SCAN+rVV10", "starting_structure": "a measured one from the Crystallography Open Database"}, "values": {"refractive_index_at_long_wavelengths": 1.56, "electronic_permittivity": 2.44, "refractive_index_at_589_nm": 1.58, "refractive_index_at_589_nm_by_polarisation": {"along a": 1.59, "along b": 1.59, "along c": 1.55}, "birefringence_at_long_wavelengths": 0.034, "birefringence_at_589_nm": 0.035, "abbe_number": 55, "onset_of_direct_absorption_at_1_per_μm_eV": 7.84, "onset_above_band_gap_eV": 0.1, "onset_of_direct_absorption_at_10_per_μm_eV": 8.12, "direct_absorption_at_589_nm_per_μm": 0, "efficiency_of_an_ideal_solar_cell_0.5_μm_thick_by_direct_absorption_percent": 0.0}, "ground_state": {"method": "r²SCAN+rVV10", "program": "dft", "energy_above_hull_meV_per_atom": 121, "magnetic_order": "none"}, "notes_on_the_results": {"notes": ["Every transition is moved up by 1.13 eV, which makes the least direct gap 7.76 eV, as in HSE06. That is also its band gap, to within 0.02 eV.", "The transition across r²SCAN+rVV10's least direct gap, at a point near k = (0, 0, 0.33), is weak: its Kane energy 2|p|²/m is 0.04 eV, as a mean over polarisations (0.10 along a, 0.00 along b and 0.02 along c). That is summed over the 2 transitions within about 0.03 eV of the lowest. The first transition at that point whose mean Kane energy is 1 eV or more lies 0.82 eV higher.", "The polarisations' onsets lie close together: their spread, from where one reaches 1 per μm to where all do, is 0.05 eV.", "Up to 15 eV, the mean ε₂, smoothed, has a peak of 4.0 at 10.4 eV.", "The remaining notes are on the crystal's structure and ground state.", "The crystal's relaxation moved far from the starting structure.", "Its volume ends 10% smaller than in the measured structure from which it began. The calculation leaves out thermal and zero-point expansion."]}, "run_times": {"this_property": ["HSE06 single point with band energies (72 atoms, 12 k-points, bands at 8 k-points): 80 s on 16 vCPUs (AMD EPYC).", "r²SCAN+rVV10 single point with independent-particle optics, 2 runs (72 atoms, 36 k-points): 30 s (1 k-point for the optics, 122 empty bands) and 3.9 min (170 empty bands) on 16 vCPUs (AMD EPYC).", "Together these used 92 vCPU-minutes."]}}